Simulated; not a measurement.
{"formula": "Ca3IrO6", "space_group": "P2_1/c", "property": "electric field gradients and quadrupole couplings", "method": {"name": "r²SCAN", "program": "dft", "known_error": "These runs use the DFT code's usual PAW data, as the ground state did."}, "notes": ["The gradients are for atoms at rest. Vzz is the tensor's principal value of largest size. A coupling is the size of eQVzz/h, for the isotope's tabulated quadrupole moment Q (Stone, IAEA, INDC(NDS)-0833, 2021). A site's number counts its element's sites in the structure's order.", "Spin–orbit coupling is left out, which can move the gradients at and beside Ir. In our tests it moved some heavy elements' by next to nothing, and Bi's in Bi₂Se₃ by over half.", "The gradient at Ir depends on how its open d shell is filled, which spin–orbit coupling, left out here, can change. In our tests on four salts of Fe with nearly degenerate d orbitals, the splittings were mostly 1.6 to 3 times too large.", "The remaining notes are on the crystal's structure and ground state.", "The magnetic orders were compared without spin–orbit coupling, which is strong on Ir, and can change which is lowest.", "r²SCAN can choose the wrong magnetic order, or give one to a crystal that really has none."], "caution": "The crystal's structure or ground state is in some doubt; see the notes after the results.", "structure": {"cell": {"a": 5.518, "b": 5.807, "c": 9.688, "beta": 124.67}, "sites": [["Ca", "2a", 0, 0, 0], ["Ca", "4e", 0.2636, 0.0617, 0.7456], ["Ir", "2d", 0.5, 0, 0.5], ["O", "4e", 0.1586, 0.0515, 0.2738], ["O", "4e", 0.2679, 0.6779, 0.0519], ["O", "4e", 0.4003, 0.2235, 0.0694]], "relaxed_in": "r²SCAN", "starting_structure": "a calculated one from the Open Quantum Materials Database"}, "values": {"sites": {"Ca1": {"Vzz_1e21_V_per_m2": -1.37, "asymmetry": 0.57, "isotope": "43Ca", "quadrupole_coupling_size_MHz": 1.35, "highest_NQR_line_MHz": 0.279}, "Ca2": {"Vzz_1e21_V_per_m2": -2.76, "asymmetry": 0.73, "isotope": "43Ca", "quadrupole_coupling_size_MHz": 2.73, "highest_NQR_line_MHz": 0.551}, "Ir": {"Vzz_1e21_V_per_m2": -3.45, "asymmetry": 0.65, "isotope": "191Ir", "quadrupole_coupling_size_MHz": 68.0, "highest_NQR_line_MHz": 36.4}, "O1": {"Vzz_1e21_V_per_m2": 7.8, "asymmetry": 0.05, "isotope": "17O", "quadrupole_coupling_size_MHz": 4.83, "highest_NQR_line_MHz": 1.45}, "O2": {"Vzz_1e21_V_per_m2": 6.74, "asymmetry": 0.34, "isotope": "17O", "quadrupole_coupling_size_MHz": 4.17, "highest_NQR_line_MHz": 1.23}, "O3": {"Vzz_1e21_V_per_m2": 7.57, "asymmetry": 0.31, "isotope": "17O", "quadrupole_coupling_size_MHz": 4.69, "highest_NQR_line_MHz": 1.38}}}, "ground_state": {"method": "r²SCAN", "program": "dft", "energy_above_hull_meV_per_atom": 0, "magnetic_order": "antiferromagnetic"}, "notes_on_the_results": {"notes": ["By Löwdin's projections in the DFT code, Ir's d orbitals hold 6.51 electrons, and dxy + dx²−y² − (dxz + dyz)/2 − dz² is +0.01, with z along the axis of Vzz. These counts move charge from anions to cations, so they compare only between sites with like neighbours, and to about 0.03 electron. A positive imbalance makes Vzz more positive, but uneven p orbitals, which aren't counted, often outweigh it.", "The gradient at Ir is less sure than the known error says.", "The gradients are those of the magnetic state, whose order, uneven filling of the orbitals or slight distortion can give a site a gradient or an asymmetry that the structure's symmetry forbids. Where it makes a site's atoms differ, the largest is given. Vzz runs from −3.45 to −2.92 at Ir and from −1.37 to −1.32 at Ca1. An NQR line leaves out the hyperfine field of that order, which would split it.", "The remaining notes are on the crystal's structure and ground state.", "Without a U, the gap in r²SCAN of a compound with moments on an open d shell can be several times too narrow."]}, "run_times": {"this_property": ["r²SCAN single point with electric field gradients (40 atoms, 96 k-points, spin-polarised): 2.4 min on 16 vCPUs (Intel Xeon).", "r²SCAN single point (40 atoms, 96 k-points, spin-polarised): 86 s on 16 vCPUs (AMD EPYC).", "Together these used 61 vCPU-minutes."]}}